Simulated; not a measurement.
{"formula": "SrCuMnSe3", "space_group": "P2_1/m", "property": "electric field gradients and quadrupole couplings", "method": {"name": "r²SCAN", "program": "dft", "known_error": "In our tests on 74 crystals, none a known magnet or with a U, 83 quadrupole couplings lay typically 10% from the measured ones, but small ones can be far off, and in four salts with nearly degenerate d orbitals Fe's Mössbauer splittings were mostly 1.6 to 3 times too large."}, "notes": ["The gradients are for atoms at rest. Vzz is the tensor's principal value of largest size. A coupling is the size of eQVzz/h, for the isotope's tabulated quadrupole moment Q (Stone, IAEA, INDC(NDS)-0833, 2021). A site's number counts its element's sites in the structure's order.", "The gradients are those of the magnetic state, whose order, uneven filling of the orbitals or slight distortion can give a site a gradient or an asymmetry that the structure's symmetry forbids. Where it makes a site's atoms differ, the largest is given. An NQR line leaves out the hyperfine field of that order, which would split it.", "The remaining notes are on the crystal's structure and ground state.", "Without a U, r²SCAN can turn an insulating sulfide or selenide with moments into a metal, as r²SCAN did GaV₄S₈ in our tests, though most such metals had no gap in HSE06 either.", "r²SCAN can give a metal moments that are too large, or that the real one lacks, and can choose the wrong order."], "caution": "Some of these results are doubtful; see the notes after them.", "structure": {"cell": {"a": 8.114, "b": 3.979, "c": 8.784, "beta": 106.17}, "sites": [["Sr", "2e", 0.1993, 0.25, 0.243], ["Cu", "2e", 0.0773, 0.25, 0.5842], ["Mn", "2e", 0.6746, 0.25, 0.1519], ["Se", "2e", 0.1091, 0.25, 0.8681], ["Se", "2e", 0.551, 0.25, 0.8512], ["Se", "2e", 0.7608, 0.25, 0.4588]], "relaxed_in": "r²SCAN", "starting_structure": "a calculated one from the Alexandria database"}, "values": {"sites": {"Sr": {"Vzz_1e21_V_per_m2": 1.76, "asymmetry": 0.28, "isotope": "87Sr", "quadrupole_coupling_size_MHz": 12.9, "highest_NQR_line_MHz": 2.14}, "Cu": {"Vzz_1e21_V_per_m2": -1.75, "asymmetry": 0.75, "Vzz_axis": "towards a neighbouring Se", "isotope": "63Cu", "quadrupole_coupling_size_MHz": 9.29, "highest_NQR_line_MHz": 5.06}, "Mn": {"Vzz_1e21_V_per_m2": 0.68, "asymmetry": 0.81, "isotope": "55Mn", "quadrupole_coupling_size_MHz": 5.44, "highest_NQR_line_MHz": 1.48}, "Se1": {"Vzz_1e21_V_per_m2": -4.4, "asymmetry": 0.69}, "Se2": {"Vzz_1e21_V_per_m2": 9.53, "asymmetry": 0.84}, "Se3": {"Vzz_1e21_V_per_m2": -3.42, "asymmetry": 0.65}}}, "ground_state": {"method": "r²SCAN", "program": "dft", "energy_above_hull_meV_per_atom": 64, "magnetic_order": "ferromagnetic"}, "notes_on_the_results": {"notes": ["By Löwdin's projections, Cu's d orbitals hold 9.76 electrons, and dxy + dx²−y² − (dxz + dyz)/2 − dz² is −0.04, with z along the axis of Vzz. These counts move charge from anions to cations, so they compare only between sites with like neighbours, and to about 0.03 electron. A positive imbalance makes Vzz more positive, but uneven p orbitals, which aren't counted, often outweigh it.", "At Sr, Mn, Se1, Se2 and Se3, a coarser mesh of k-points may change the gradient by up to a quarter, or by 0.04 × 10²¹ V/m² where it is small.", "Where the asymmetry is near 1, Vzz's sign and axis say little."]}, "run_times": {"this_property": ["r²SCAN single point with electric field gradients, 2 runs (12 atoms, spin-polarised): 93 s (336 k-points) and 2.2 min (640 k-points) on 16 vCPUs (AMD EPYC).", "r²SCAN single point (12 atoms, 360 k-points, spin-polarised): 84 s on 16 vCPUs (AMD EPYC).", "Together these used 82 vCPU-minutes."]}}